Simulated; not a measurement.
{"formula": "MgIr2O6", "space_group": "P321", "property": "altermagnetism and spin splitting", "method": {"name": "r²SCAN", "program": "dft", "known_error": "Its classing of a given order agreed with a second analysis for all 137 antiferromagnets in our tests, so it is as sure as the calculated order and structure."}, "notes": ["These values belong to the calculated collinear order, which may well not be the real one, and another order would have others.", "The values leave out spin–orbit coupling.", "The remaining notes are on the crystal's structure and ground state.", "Without a U, r²SCAN can turn an insulating oxide or halide with moments into a metal.", "The magnetic orders were compared without spin–orbit coupling, which is strong on Ir, and can change which is lowest.", "r²SCAN can give a metal moments that are too large, or that the real one lacks, and can choose the wrong order."], "caution": "The crystal's structure or ground state is in some doubt; see the notes after the results.", "values": {"is_altermagnet": false, "largest_spin_moment_within_a_sphere_μB": 0.53}, "structure": {"cell": {"a": 8.621, "c": 4.274}, "sites": [["Mg", "1a", 0, 0, 0], ["Mg", "2d", "1/3", "2/3", 0.4977], ["Ir", "3e", 0.3414, 0, 0], ["Ir", "3f", 0.675, 0, 0.5], ["O", "6g", 0.1075, 0.561, 0.2504], ["O", "6g", 0.1092, 0.2262, 0.2436], ["O", "6g", 0.2169, 0.4406, 0.745]], "relaxed_in": "r²SCAN", "starting_structure": "a calculated one from the Alexandria database"}, "ground_state": {"method": "r²SCAN", "program": "dft", "energy_above_hull_meV_per_atom": 90, "magnetic_order": "antiferromagnetic"}, "notes_on_the_results": {"notes": ["In the calculated order, spins are opposed in 1/3 of the Ir1–Ir2 pairs at 3.58 Å and in none of the Ir1–Ir1 pairs at 4.27 Å. An element's sites are numbered as they come in the structure. The real crystal's pattern can be another.", "It isn't an altermagnet, since a translation takes one spin's atoms to the other's, which makes the two spins' bands the same at every k-point. None of the orders that were searched is one.", "The remaining notes are on the crystal's structure and ground state.", "The crystal lies 90 meV per atom above another structure of this formula, one built by analogy with a form of MgRu₂O₆, in space group P4_2/mnm.", "In its magnetic order, a distortion shifts atoms by up to 0.02 Å, which is averaged out in the structure that is given.", "By the formula's charges, its Ir has four 5d electrons, and in an octahedron spin–orbit coupling usually leaves such an ion with no moment (J = 0). So the real crystal may well have no moments on Ir, and no order of them. In our tests K₂OsBr₆ and Ba₂YIrO₆ kept their moments even with the coupling, though both are really non-magnetic (Warzanowski et al., doi:10.1103/PhysRevB.108.125120, 2023; and Hammerath et al., arXiv:1707.06027, 2017)."]}}